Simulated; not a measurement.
{"formula": "YRhInAl4", "space_group": "P4/mmm", "property": "Bader charges", "method": {"name": "r²SCAN, with Bader's analysis of the density", "program": "our DFT code", "known_error": "In our tests on over 100 crystals, our DFT code's and VASP's mean charges of an element differed by 0.01 e in the median, and by about 0.3 e at most, in perchlorates, where our DFT code's match a calculation with all the electrons."}, "notes": ["A Bader charge is not an oxidation state: in a salt it's usually smaller, and in an alloy it also counts how the atoms share the space.", "Our own script averages the atoms' charges, and gives any maximum of the density on a bond between two like atoms of a non-metal or metalloid to those atoms.", "Electrons between the atoms, as in an electride, count as an atom's unless the density has a maximum there."], "values": {"mean_charges_e": {"Y": 1.39, "Rh": -4.29, "In": -0.98, "Al": 0.97}, "mean_basin_volumes_Å3": {"Y": 15.5, "Rh": 37.1, "In": 26.7, "Al": 13.1}}, "structure": {"cell": {"a": 4.346, "c": 6.979}, "sites": [["Y", "1a", 0, 0, 0], ["Rh", "1b", 0, 0, 0.5], ["In", "1c", 0.5, 0.5, 0], ["Al", "4i", 0, 0.5, 0.3109]], "relaxed_in": "r²SCAN", "starting_structure": "a calculated one from the Open Quantum Materials Database"}, "ground_state": {"method": "r²SCAN", "program": "our DFT code", "energy_above_hull_meV_per_atom": 51, "magnetic_order": "none"}, "run_times": {"this_property": ["Our DFT code, r²SCAN single point with Bader charges (7 atoms, 640 k-points): 20 s on 4 vCPUs (Intel Xeon)."]}}